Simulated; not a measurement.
{"formula": "Zn2TaN3", "space_group": "Cmc2_1", "property": "point defect", "of": {"defect": "Yb on Zn's site"}, "method": {"name": "r²SCAN supercell at one k-point, searched from several starting structures in PBEsol, corrected for its size, and set against HSE06's band edges", "program": "VASP 6.6.1, with our DFT code for the band edges and the permittivity, and pydefect 0.10.1 for the correction", "known_error": "Levels of a 4f shell weren't checked against measurement, but in r²SCAN Eu's lay 1.1 and 2.9 eV nearer the valence band, in two crystals, than an empirical model of spectra puts them; formation energies were 0.5 eV off for Schottky and Frenkel pairs, nearly all in halides, and a like calculation of neutral oxygen vacancies was 0.8 eV off."}, "notes": ["Charges from +2 to −2 were calculated, in a supercell of 72 atoms whose images lie 9.8 Å apart. There, at one mean-value k-point, away from Γ, VASP relaxed 14 defect structures with PBEsol, and then, with r²SCAN, the best at each charge that the defect held. A relaxation stops, often at its first step in the second functional, once it is predicted to gain under 4 meV more in the first or 8 meV in the second, and that gain is counted. One that runs out of steps may have up to 50 meV left. The size correction (after Kumagai and Oba) uses a static permittivity of 11.3 to 12.6 by axis.", "The band edges are HSE06's, by our DFT code, 3.5 eV apart. Aligned by the mean electrostatic potential, HSE06's valence-band top lies 0.60 eV below r²SCAN's, and its conduction-band bottom 0.25 eV above r²SCAN's, whose gap is 2.65 eV with the supercell's settings. These values leave out spin–orbit coupling, which narrows the ground state's gap by 0.04 eV. Unless it is said below, a deep level stays put while those edges move, so its depth changes by that edge's shift.", "An electron that might trap itself beside it wasn't sought. Only the nearest neighbours are listed, so longer bonds may be left out.", "The remaining notes are on the crystal's structure and ground state.", "The gap in r²SCAN is typically 20 to 30% too narrow, by our tests."], "caution": "Some of these results are doubtful; see the notes after them.", "values": {"stable_charges": null, "transition_levels": null, "formation_energy_with_fermi_level_at_valence_band_top_eV": null, "formation_energy_with_fermi_level_in_mid_gap_eV": null}, "structure": {"cell": {"a": 9.798, "b": 5.733, "c": 5.376}, "sites": [["Zn", "8b", 0.1721, 0.1616, 0], ["Ta", "4a", 0, 0.3298, 0.4902], ["N", "4a", 0, 0.3462, 0.8588], ["N", "8b", 0.1596, 0.1699, 0.3776]], "relaxed_in": "r²SCAN", "starting_structure": "a calculated one from the Materials Project"}, "ground_state": {"method": "r²SCAN", "program": "our DFT code", "energy_above_hull_meV_per_atom": 0, "magnetic_order": "none"}, "notes_on_the_results": {"notes": ["The defect's levels aren't settled, since at a charge of +2, +1, −1 and −2 a run didn't finish or didn't settle.", "The study goes on without counting those runs of the defect, so none of the numbers below is settled. That leaves no calculated state at a charge of +2, though one there may be stable. It may lie far lower, so any formation energy below may be far too high, and any charge beyond those that were calculated is a guess. As the Fermi level rises through the gap, the defect's charge goes from +1 to 0, then −1. (+1/0) lies 1.80 eV above the valence-band top and 1.70 eV below the conduction-band bottom. (0/−1) lies 3.45 eV above the valence-band top and 0.05 eV below the conduction-band bottom.", "At a charge of 0, it has 4 N at 2.20 to 2.24 Å, where Zn had 4 N at 2.01 to 2.13 Å. At a charge of −1, with one unpaired electron and 66% of the atoms' spin on two Ta and one Yb, it has 4 N at 2.22 to 2.26 Å, where Zn had 4 N at 2.01 to 2.13 Å. At a charge of +1, with one unpaired electron and 88% of the atoms' spin on one Yb, it has 4 N at 2.15 to 2.21 Å, where Zn had 4 N at 2.01 to 2.13 Å.", "Formation energy, not settled: 1.25 eV with the Fermi level in mid-gap (−0.50 eV at the valence-band top and 1.25 eV at the conduction-band bottom), with chemical potentials, counted from the elements at 0 K, of −3.33 eV for Yb and 0.00 eV for Zn, in equilibrium with elemental Zn, solid Ta₃N₅ from the Materials Project and solid YbTa₂N₄ (structure by analogy). By these energies the crystal can't form from N₂ at 1000 K and 1 bar (−1.03 eV for N), so the growth that needs the least of that gas is taken, whether or not it is the best. Where the energy is below zero, the defect would form until it had moved the Fermi level.", "At a charge of 0 the defect can capture a hole from the valence-band top, which frees 1.80 eV. Its luminescence isn't settled, since its levels aren't, so these numbers are only for information. The atoms then move, by 1.0 amu^½ Å in mass-weighted distance, and give 0.25 eV to phonons, so the emission peaks at 1.54 eV. Of that relaxation, 0.14 eV is the correction for the cell's size, mostly for the ions' polarisation beyond it. The motion and its forces are only those within the cell. By the forces that set off that motion, the phonons' mean energy is 70 meV, and so the Huang–Rhys factor is 3.6. That makes the band 0.31 eV wide at half its height in the cold, and 0.33 eV at 300 K. The two states' parabolas cross 2.4 eV up, which is the classical barrier to capture without light. Any error in HSE06's gap passes into these energies.", "At a charge of +2, +1, −1 and −2 at least one starting structure didn't settle, or rearranged the whole cell, and is left out. Where Yb has a partly filled d or f shell, its levels are less sure, since r²SCAN misplaces such a shell. Spin–orbit coupling is left out, though it is strong in the f shell of Yb."]}, "run_times": {"this_property": ["Our DFT code, r²SCAN single point (12 atoms, 72 k-points): 10 s on 4 vCPUs (AMD EPYC).", "Our DFT code, HSE06 single point with band energies (12 atoms, 64 k-points, bands at 2 k-points): 38 s on 16 vCPUs (AMD EPYC).", "Our DFT code, r²SCAN single point with band energies (12 atoms, 126 k-points, bands at 4 k-points): 13 s on 4 vCPUs (AMD EPYC).", "Our DFT code, r²SCAN DFPT Γ-point phonons, permittivity and Born charges with their ground state (12 atoms, 90 k-points, further k-points of its own for the field's response): 39 s on 16 vCPUs (Intel Xeon).", "pydefect, finite-size charge corrections, 14 runs: 2 to 3 s each on 4 vCPUs, summing to 32 s.", "Its runs, timed or not, include those on the perfect crystal, and any on an element, but not those behind its hull of competing phases."]}}